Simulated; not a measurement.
{"formula": "Cs3Cu2Br5", "space_group": "Pnma", "property": "relaxed structure and formation energy", "method": {"name": "r²SCAN+rVV10", "program": "dft"}, "notes": ["A learned potential took the relaxation's first steps, and DFT finished it. No distortion of lower symmetry was looked for, except any that an order of spins or orbitals brings, so the crystal may be unstable against one.", "The hull is built from a list of measured and predicted phases of these elements, in the same method. Most of those were relaxed by a learned potential and then loosely by DFT, which in a few left the potential's cell as it was.", "In our tests the cohesive energies of 22 transition metals missed by 0.4 eV per atom on average, and a compound carries its elements' errors in proportion.", "A label such as Cs1 counts that element's sites, in the structure's order.", "The formation energy is relative to bcc Cs, fcc Cu and solid Br₂.", "Our list of phases has no other structure of this formula, so none was compared.", "r²SCAN binds monovalent Cu in halides too weakly against divalent Cu and the metal, by 0.3 to 0.5 eV for each Cu atom in our tests against measurement. So it makes the real CuCl, CuBr and CuI unstable, and halides with less Cu too stable.", "r²SCAN+rVV10 puts Cu's and Ag's filled d levels too high, so such a compound's gap is typically 1 to 2 eV too narrow, and can close."], "values": {"formation_energy_eV_per_atom": -1.389, "energy_above_hull_meV_per_atom": 0, "cohesive_energy_eV_per_atom": 3.19, "band_gap_eV": 2.68, "gap_is_direct": true, "least_direct_gap_eV": 2.68, "density_g_per_cm3": 4.44, "volume_Å3_per_atom": 34.59, "magnetic_order": "none", "dimensions_of_bonding": 3, "is_polar": false, "nearest_neighbours_Å": {"Cu–Br": 2.33, "Cs–Br": 3.48}, "neighbours": {"Cs1": "8 Br at 3.48 to 3.68 Å and 1 Cu at 3.68 Å [CsBr₈ triangular dodecahedron]", "Cs2": "9 Br at 3.64 to 4.02 Å and 2 Cu at 3.66 and 3.92 Å", "Cu1": "4 Br (1 at 2.37, 1 at 2.38 and 2 at 2.63 Å) and 1 Cu at 2.46 Å [CuBr₄ tetrahedron, uneven bonds, angles 103 to 124°]", "Cu2": "3 Br (1 at 2.33 and 2 at 2.38 Å) and 1 Cu at 2.46 Å [CuBr₃, flat, with angles of 120°]", "Br1 and Br3": "1 Cu at 2.33 to 2.38 Å and 5 Cs at 3.48 to 3.79 Å", "Br2": "1 Cu at 2.37 Å and 6 Cs at 3.58 to 3.96 Å", "Br4": "2 Cu at 2.38 and 2.63 Å (58° apart) and 5 Cs at 3.52 to 4.02 Å"}, "lowest_mixture_of_other_formulas": [{"formula": "CsBr", "space_group": "Pm-3m", "share_of_atoms": 0.467, "formation_energy_eV_per_atom": -2.06, "structure_is_from": "the Materials Project"}, {"formula": "CsCu2Br4", "space_group": "I4/m", "share_of_atoms": 0.467, "formation_energy_eV_per_atom": -0.904, "structure_is_from": "Alexandria"}, {"formula": "Cu", "share_of_atoms": 0.067}], "energy_above_that_mixture_meV_per_atom": -6}, "measured": ["Measured at an unlisted temperature: a = 9.524 Å, b = 10.979 Å and c = 13.648 Å (Jiang et al., RSC Advances, 2023; COD 7246299). The relaxed volume is 3.0% smaller. In the measured cell, the relaxed fractional coordinates put every atom within 0.13 Å of its measured place.", "Measured: volume 35.68 Å³/atom (diffraction)."], "structure": {"cell": {"a": 9.516, "b": 10.893, "c": 13.347}, "sites": [["Cs", "4c", 0.0941, 0.25, 0.0505], ["Cs", "8d", 0.0464, 0.5111, 0.321], ["Cu", "4c", 0.207, 0.25, 0.4508], ["Cu", "4c", 0.2548, 0.25, 0.6316], ["Br", "4c", 0.1671, 0.25, 0.7948], ["Br", "4c", 0.2972, 0.25, 0.285], ["Br", "4c", 0.4628, 0.25, 0.0113], ["Br", "8d", 0.1926, 0.561, 0.0503]], "relaxed_in": "r²SCAN+rVV10", "before_relaxation": {"source": "a measured one from the Crystallography Open Database", "space_group": "Pnma", "cell": {"a": 9.524, "b": 10.979, "c": 13.648}, "sites": [["Cs", "4c", 0.097, 0.25, 0.0459], ["Cs", "8d", 0.0529, 0.5036, 0.3216], ["Cu", "4c", 0.204, 0.25, 0.45], ["Cu", "4c", 0.251, 0.25, 0.632], ["Br", "4c", 0.165, 0.25, 0.791], ["Br", "4c", 0.301, 0.25, 0.282], ["Br", "4c", 0.461, 0.25, 0.01], ["Br", "8d", 0.182, 0.5601, 0.056]]}}, "notes_on_the_results": {"notes": ["Through its 4 Br, Cu1 shares an edge with 1 Cu. Through its 3 Br, Cu2 shares an edge with 1 Cu. That count leaves out Cs.", "The relaxed crystal is itself among the listed phases, one from the Materials Project, and the Materials Project or the COD lists a sample in its space group.", "No moments survive from a start with parallel spins.", "The band gap is direct, at Γ. The valence bands are as high at the zone-boundary point k = (0.5, 0, 0.5), to within 0.01 eV. Here k is in the reciprocal axes of the conventional cell."], "on_the_method": {"known_error": "On compounds with a large volume per atom in our tests, it missed measured formation enthalpies by 0.06 eV per atom and volumes by 1.7% on average. Its competing phases and elements may have used any of our builds. Put on one zero, their energies agreed within 0.13 meV per atom in nine of ten, but about one magnetic run in fifty ended in another state."}}, "run_times": {"relaxation_and_ground_state": ["The learned potential PET-MAD, first guess at the structure, which DFT may not use (40 atoms): 19 s on 4 vCPUs (AMD EPYC).", "r²SCAN+rVV10 single point, 2 runs (40 atoms): 18 s (8 k-points, spin-polarised) and 24 s (36 k-points) on 16 vCPUs (AMD EPYC).", "r²SCAN+rVV10 relaxation (40 atoms, 8 k-points, 7 steps): 34 s on 16 vCPUs (AMD EPYC).", "r²SCAN+rVV10 single point with band energies, 2 runs (40 atoms, 8 k-points): 30 s (bands at 20 k-points) and 63 s (bands at 53 k-points) on 16 vCPUs (AMD EPYC).", "Together these used 46 vCPU-minutes."]}}